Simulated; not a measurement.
{"formula": "K2Hg(CN)4", "space_group": "Fd-3m", "property": "the elastic constants, and the bulk, shear and Young's moduli", "method": {"name": "small strains, starting from the crystal as relaxed in PBE+D3", "program": "our DFT code", "run_in": "PBE+D3", "as_run": ["Our DFT code strained the relaxed crystal, in PBE+D3."], "in_general": "The cell is strained slightly along each independent direction, its atoms are relaxed, and the elastic constants are read from the stresses, in the ground state's own method and magnetic order. The moduli are Hill's means for a dense polycrystal at 0 K. They say how a perfect crystal gives at first, and nothing of when it yields or breaks. Our DFT code, VASP or ABINIT gives the forces and stresses, and our own scripts fit the constants to them. Outside our DFT code they also relax the atoms, and they correct VASP's stress for its cutoff."}, "notes": ["Our DFT code strained the relaxed crystal, in PBE+D3."], "values": {"bulk_modulus_in_GPa": 16, "shear_modulus_in_GPa": 2, "Young's_modulus_in_GPa": 7}, "structure": {"origin_choice": 2, "cell": {"a": 12.836}, "sites": [["K", "16c", 0, 0, 0], ["Hg", "8b", 0.375, 0.375, 0.375], ["C", "32e", 0.2767, 0.2767, 0.2767], ["N", "32e", 0.2241, 0.2241, 0.2241]], "relaxed_in": "PBE+D3", "starting_structure": "a calculated one from the Materials Project"}, "notes_on_the_results": {"notes": ["Elastic constants in GPa (atoms relaxed under strains of about 1%): C₁₁ = 21.1, C₁₂ = 13.4, C₄₄ = 1.9.", "A polycrystal, by Hill's mean: bulk modulus 16.0 GPa, shear modulus 2.5 GPa, Young's modulus 7.1 GPa, Poisson's ratio 0.43."]}, "run_times": {"this_calculation": ["Our DFT code, PBE+D3 relaxation in a fixed cell for the elastic constants, 2 runs (22 atoms, 4×4×4 k-mesh, 5 steps): 37 s each on 16 vCPUs (Intel Xeon).", "Our DFT code, PBE+D3 relaxation in a fixed cell for the elastic constants (22 atoms, 4×4×4 k-mesh, 3 steps): 12 s on 4 vCPUs (AMD EPYC).", "Together these used 21 vCPU-minutes."]}}